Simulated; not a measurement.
{"material": "amorphous Hf₄₈La₂₉Al₂₃ oxide", "family": "amorphous high-κ oxides", "design": {"base": "Hf", "second": "La", "second_percent": 29, "third": "Al", "third_percent": 23, "fourth": null, "fourth_percent": 0, "nitrogen": 0}, "nominal_atomic_percent": {"Al": 8.39, "Hf": 17.52, "La": 10.58, "O": 63.5}, "method": "One cell of this glass, which learned potentials quenched from the melt and DFT then relaxed. One cell's values scatter about the glass's. Springs kept the hot anions from pairing. So fast a quench leaves more disorder than a real glass has, and the composition may really crystallise or unmix. VASP then calculated the cells in r²SCAN+rVV10 at one k-point, without spin. A learned potential proposes how the ions follow a strain or a field, and directions in which it slides are pinned. That can leave one cell's modulus a fifth too high. The moduli are Voigt's averages, an upper bound. Neighbours are counted within 1.32 times the cation's usual distance to its three nearest anions, and their means are over the cations. The mean bond length averages each kind of bond's median. The formation energy is from the elements' crystals and molecules, with no correction. The electrons' responses are plain r²SCAN's. The spectrum is of independent electrons on a finer mesh, with the empty bands raised by HSE06's shift. Tauc's line is fitted where α is 30,000 to 200,000 per cm, and no gap is given where it ends well below the cells' lowest transitions. The index is at 633 nm, from ε∞ in a finite field, with that spectrum's dispersion.", "check_against_measurements": {"summary": "Against measurements on dense films and bulk glasses of oxides and oxynitrides, this method's mean error, and its root-mean-square error in a change, were: density 1% low and 5% (45 cases); Young's modulus 18% low and 21% (29 cases); index 1% high and 3% (34 cases); dielectric constant κ 3% low and 37% (76 cases); Tauc gap 13% low and 23% (31 cases, and 1 with no value). Over amorphous materials of all sorts, they were 1% high and 2% for 50 bond lengths, and 1% high and 13% for 53 coordination numbers. No formation energy or thermal conductivity was compared.", "properties": {"density": {"bar": "met", "least_change_taken_as_resolved": "12%"}, "Young's modulus": {"bar": "missed, with an error in a change of 21% (23% among films), against a bar of 11% and 64% for predicting no change", "least_change_taken_as_resolved": "26%"}, "refractive index": {"bar": "missed, with an error in a change of 4.1% among films, against a bar of 3.5% and 19% for predicting no change", "least_change_taken_as_resolved": "7%"}, "dielectric constant κ": {"bar": "missed, with an error in a change of 37% (45% among films), against a bar of 15% and 90% for predicting no change", "least_change_taken_as_resolved": "57%"}, "Tauc gap": {"bar": "missed, with an error in a change of 23%, against a bar of 9% and 39% for predicting no change", "least_change_taken_as_resolved": "26%"}, "mean bond length": {"bar": "missed, with an error in a change of 2.7% among films, against a bar of 2% and 22% for predicting no change", "least_change_taken_as_resolved": "4%"}, "mean coordination number": {"bar": "missed, with an error in a change of 13% (15% among films), against a bar of 10% and 69% for predicting no change", "least_change_taken_as_resolved": "17%"}}}, "atoms_in_the_cell": {"Al": 8, "Hf": 17, "La": 10, "O": 61}, "density_g_per_cm3": 7.074, "youngs_modulus_gpa": 107.227, "mean_coordination": 5.886, "mean_bond_length_angstrom": 2.17, "formation_energy_ev_per_atom": -3.642, "bulk_modulus_gpa": 103.553, "shear_modulus_gpa": 40.389, "failures": [], "structure_from_the_learned_potential": {"cubic_cell_side_angstrom": 10.992, "positions_angstrom": {"Al": [[2.191, 5.579, 6.741], [7.953, 2.387, 6.534], [5.005, 9.371, 6.061], [1.827, 8.903, 6.571], [0.706, 0.042, 8.718], [4.699, 5.673, 10.336], [5.038, 8.659, 3.047], [9.248, 4.385, 8.633]], "Hf": [[9.289, 6.989, 10.899], [6.579, 6.31, 2.049], [1.85, 2.771, 7.542], [2.697, 1.214, 0.082], [9.599, 1.629, 3.115], [6.491, 8.061, 8.702], [8.805, 1.619, 9.409], [7.729, 7.844, 5.437], [10.313, 4.529, 5.319], [9.389, 3.894, 0.904], [2.528, 7.277, 2.098], [4.285, 5.359, 4.209], [6.874, 0.099, 3.894], [6.959, 3.499, 4.155], [9.861, 6.838, 3.074], [4.381, 1.782, 5.171], [1.842, 10.462, 3.524]], "La": [[5.771, 4.816, 7.399], [0.084, 9.674, 0.762], [5.695, 3.072, 0.671], [10.287, 7.315, 7.784], [1.663, 4.46, 10.55], [5.238, 0.414, 8.557], [6.908, 10.04, 0.62], [9.972, 10.663, 5.906], [2.988, 8.402, 9.586], [1.653, 3.282, 3.219]], "O": [[2.804, 2.981, 1.073], [6.151, 5.537, 0.272], [3.234, 6.257, 0.169], [6.22, 9.463, 7.326], [2.469, 5.477, 3.085], [3.6, 2.032, 7.061], [8.527, 5.755, 1.498], [10.32, 4.881, 7.359], [9.701, 6.684, 5.186], [5.287, 10.986, 5.429], [2.133, 10.694, 9.723], [7.167, 0.525, 9.705], [8.445, 3.875, 5.601], [10.804, 7.955, 10.072], [5.57, 10.306, 2.64], [10.313, 0.293, 9.831], [4.68, 4.031, 9.732], [1.38, 4.215, 5.866], [7.802, 7.001, 3.585], [7.935, 2.772, 0.029], [6.113, 5.11, 5.095], [5.791, 4.505, 2.709], [8.721, 5.889, 9.301], [8.221, 1.475, 4.809], [5.805, 1.922, 3.6], [8.349, 3.313, 2.692], [3.735, 3.473, 4.345], [2.687, 1.032, 4.317], [7.91, 3.323, 8.162], [8.744, 1.083, 7.424], [1.867, 0.211, 1.592], [9.348, 8.268, 1.514], [3.226, 8.947, 3.17], [10.687, 2.566, 1.644], [5.652, 8.365, 4.781], [4.955, 6.746, 8.962], [5.157, 9.357, 9.738], [1.114, 9.578, 5.167], [3.494, 9.27, 6.929], [10.638, 5.037, 3.349], [6.18, 2.607, 6.165], [4.626, 1.038, 10.806], [0.681, 9.515, 7.789], [2.159, 4.73, 8.279], [4.577, 6.873, 2.869], [7.028, 6.845, 7.122], [10.83, 0.012, 3.325], [7.871, 8.34, 10.084], [10.077, 3.346, 9.812], [8.983, 8.777, 6.807], [2.138, 8.585, 0.606], [10.712, 5.447, 0.399], [0.676, 7.782, 2.733], [0.633, 1.214, 7.383], [1.542, 7.184, 6.884], [8.088, 9.672, 4.62], [8.118, 0.41, 2.28], [3.801, 5.753, 6.117], [10.677, 2.615, 4.55], [1.922, 2.34, 9.516], [6.065, 8.151, 1.547]]}}, "structure_relaxed_by_dft": {"cubic_cell_side_angstrom": 10.964, "positions_angstrom": {"Al": [[2.194, 5.566, 6.762], [7.954, 2.387, 6.502], [5.001, 9.347, 6.042], [1.827, 8.901, 6.572], [0.731, 0.067, 8.704], [4.661, 5.607, 10.29], [5.011, 8.638, 3.049], [9.239, 4.399, 8.611]], "Hf": [[9.244, 7.008, 10.873], [6.547, 6.307, 2.037], [1.88, 2.764, 7.537], [2.735, 1.168, 0.108], [9.565, 1.638, 3.082], [6.429, 8.017, 8.704], [8.787, 1.632, 9.372], [7.706, 7.808, 5.414], [10.302, 4.529, 5.299], [9.372, 3.915, 0.911], [2.508, 7.249, 2.093], [4.262, 5.356, 4.2], [6.868, 0.096, 3.858], [6.934, 3.51, 4.141], [9.848, 6.825, 3.063], [4.376, 1.759, 5.139], [1.822, 10.408, 3.515]], "La": [[5.775, 4.79, 7.375], [0.055, 9.678, 0.753], [5.708, 3.042, 0.701], [10.241, 7.322, 7.752], [1.623, 4.39, 10.561], [5.154, 0.381, 8.499], [6.73, 10.094, 0.576], [9.956, 10.653, 5.867], [2.892, 8.302, 9.533], [1.662, 3.239, 3.227]], "O": [[2.841, 2.937, 1.089], [6.116, 5.543, 0.26], [3.197, 6.191, 0.154], [6.203, 9.419, 7.316], [2.451, 5.452, 3.09], [3.632, 2.017, 7.048], [8.492, 5.758, 1.472], [10.304, 4.892, 7.333], [9.7, 6.672, 5.169], [5.322, 10.959, 5.43], [2.172, 10.654, 9.685], [7.124, 0.564, 9.614], [8.443, 3.869, 5.57], [10.769, 7.953, 10.026], [5.49, 10.308, 2.659], [10.313, 0.322, 9.823], [4.713, 3.957, 9.699], [1.393, 4.206, 5.866], [7.786, 6.933, 3.577], [7.931, 2.785, 0.012], [6.104, 5.126, 5.082], [5.747, 4.512, 2.713], [8.701, 5.9, 9.273], [8.206, 1.465, 4.781], [5.789, 1.926, 3.573], [8.305, 3.313, 2.655], [3.736, 3.467, 4.37], [2.684, 1.005, 4.303], [7.914, 3.326, 8.13], [8.779, 1.108, 7.386], [1.861, 0.186, 1.593], [9.346, 8.256, 1.525], [3.207, 8.912, 3.172], [10.678, 2.57, 1.63], [5.623, 8.321, 4.771], [4.904, 6.682, 8.917], [5.082, 9.296, 9.702], [1.102, 9.535, 5.16], [3.491, 9.297, 6.919], [10.594, 5.005, 3.31], [6.186, 2.607, 6.128], [4.674, 0.963, 10.857], [0.679, 9.51, 7.781], [2.163, 4.712, 8.297], [4.551, 6.858, 2.837], [7.032, 6.824, 7.122], [10.785, 0.012, 3.302], [7.792, 8.332, 10.098], [10.077, 3.368, 9.789], [8.957, 8.776, 6.753], [2.118, 8.549, 0.606], [10.696, 5.47, 0.413], [0.685, 7.789, 2.765], [0.663, 1.221, 7.356], [1.585, 7.186, 6.964], [8.063, 9.618, 4.554], [8.062, 0.439, 2.225], [3.795, 5.734, 6.117], [10.651, 2.604, 4.529], [1.953, 2.286, 9.504], [6.073, 8.168, 1.593]]}}, "run_times": ["melt and quench on the learned potential PET-MAD-S 1.6 (with VASP's single points, to correct its pressure), 6 runs (96 to 104 atoms): 4,519 to 7,268 s each on 4 vCPUs (AMD EPYC, Intel Xeon).", "r²SCAN+rVV10 relaxation in VASP, 6 runs (96 to 104 atoms): 409 to 1,961 s each on 16 vCPUs (AMD EPYC, Intel Xeon).", "r²SCAN response to a field in VASP, 4 runs (96 to 104 atoms): 1,260 to 3,441 s each on 16 vCPUs (AMD EPYC).", "r²SCAN+rVV10 force constants in VASP, 4 runs (96 to 104 atoms): 1,060 to 1,599 s each on 16 vCPUs (AMD EPYC).", "r²SCAN+rVV10 elastic constants in VASP, 6 runs (96 to 104 atoms): 1,046 to 2,458 s each on 16 vCPUs (AMD EPYC, Intel Xeon).", "HSE06 levels in VASP, 4 runs (96 to 104 atoms): 301 to 521 s each on 16 vCPUs (AMD EPYC, Intel Xeon).", "r²SCAN optical spectrum in VASP, 4 runs (96 to 104 atoms): 544 to 1,305 s each on 16 vCPUs (AMD EPYC, Intel Xeon)."]}